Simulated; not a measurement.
{"formula": "C10H6F2N4", "space_group": "P-1", "property": "relaxed structure and formation energy", "method": {"name": "r²SCAN+rVV10", "program": "dft", "known_error": "On molecular and organic crystals with hydrogen in our tests, none with a Hubbard U, it put 14 formation energies 0.1 eV per atom below their measured enthalpies, and made volumes 5% too small, on average. Its competing phases and elements may have used any of our builds. Put on one zero, their energies agreed within 0.13 meV per atom in nine of ten, but about one magnetic run in fifty ended in another state."}, "notes": ["The hull is built from a list of measured and predicted phases of these elements, in the same method. Most of those were relaxed by a learned potential and then loosely by DFT, which in a few left the potential's cell as it was.", "The formation energy leaves out zero-point energy, which matters with so much hydrogen, and in our tests those of compounds rich in N–H bonds lay 0.06 to 0.19 eV per atom below their measured enthalpies.", "The cohesive energy is relative to free atoms, and not to free molecules.", "An organic compound can lie far above the hull and still keep, since its bonds change only over high barriers.", "The groups are judged by their atoms' distances, and leave out bonds to metals.", "A label such as C1 counts that element's sites, in the structure's order.", "The formation energy is relative to graphite, H₂ molecules, N₂ molecules and F₂ molecules.", "Our list of phases has no other structure of this formula, so none was compared."], "caution": "Some of these results are doubtful; see the notes after them.", "structure": {"cell": {"a": 5.022, "b": 8.49, "c": 10.784, "alpha": 77.04, "beta": 84.23, "gamma": 76.84}, "sites": [["C", "2i", 0.02, 0.4936, 0.3134], ["C", "2i", 0.0257, 0.3337, 0.6989], ["C", "2i", 0.1528, 0.9866, 0.7592], ["C", "2i", 0.1575, 0.5973, 0.608], ["C", "2i", 0.1584, 0.7543, 0.2186], ["C", "2i", 0.2446, 0.4073, 0.2484], ["C", "2i", 0.2539, 0.0776, 0.6325], ["C", "2i", 0.38, 0.6638, 0.1559], ["C", "2i", 0.4217, 0.4904, 0.1722], ["C", "2i", 0.4381, 0.2531, 0.9271], ["H", "2i", 0.1299, 0.8649, 0.7517], ["H", "2i", 0.13, 0.0712, 0.5562], ["H", "2i", 0.2169, 0.985, 0.1319], ["H", "2i", 0.3, 0.9705, 0.8317], ["H", "2i", 0.3706, 0.3077, 0.5782], ["H", "2i", 0.4667, 0.022, 0.6115], ["N", "2i", 0.114, 0.9208, 0.2045], ["N", "2i", 0.2398, 0.2482, 0.6388], ["N", "2i", 0.2911, 0.1811, 0.9943], ["N", "2i", 0.3054, 0.6717, 0.5438], ["F", "2i", 0.2847, 0.2423, 0.2682], ["F", "2i", 0.3575, 0.5904, 0.8857]], "relaxed_in": "r²SCAN+rVV10", "before_relaxation": {"source": "a measured one from the Crystallography Open Database", "space_group": "P-1", "cell": {"a": 5.217, "b": 8.701, "c": 11.145, "alpha": 75.55, "beta": 81.85, "gamma": 76.43}, "sites": [["C", "2i", 0.0223, 0.4945, 0.3145], ["C", "2i", 0.0247, 0.3367, 0.7014], ["C", "2i", 0.1447, 0.995, 0.7643], ["C", "2i", 0.1573, 0.5958, 0.6055], ["C", "2i", 0.1573, 0.7496, 0.2157], ["C", "2i", 0.2446, 0.4097, 0.2532], ["C", "2i", 0.2521, 0.0837, 0.6418], ["C", "2i", 0.3758, 0.661, 0.1568], ["C", "2i", 0.4178, 0.4906, 0.1766], ["C", "2i", 0.4416, 0.2558, 0.9281], ["H", "2i", 0.1288, 0.8885, 0.7579], ["H", "2i", 0.151, 0.0794, 0.5765], ["H", "2i", 0.2066, 0.9607, 0.1368], ["H", "2i", 0.2651, 0.9805, 0.8269], ["H", "2i", 0.35, 0.2995, 0.5935], ["H", "2i", 0.4347, 0.0319, 0.624], ["N", "2i", 0.1134, 0.9139, 0.199], ["N", "2i", 0.2375, 0.2514, 0.6439], ["N", "2i", 0.3008, 0.185, 0.9952], ["N", "2i", 0.3029, 0.666, 0.542], ["F", "2i", 0.2829, 0.247, 0.2752], ["F", "2i", 0.364, 0.5886, 0.8802]]}}, "values": {"formation_energy_eV_per_atom": -0.12, "energy_above_hull_meV_per_atom": 348, "cohesive_energy_eV_per_atom": 5.21, "band_gap_eV": 1.65, "gap_is_direct": false, "least_direct_gap_eV": 1.71, "density_g_per_cm3": 1.68, "volume_Å3_per_atom": 9.9, "magnetic_order": "none", "covalent_groups_of_non_metals_per_formula_unit": {"C10H6F2N4": 1}, "dimensions_of_bonding": 0, "is_polar": false, "nearest_neighbours_Å": {"H–N": 1.02, "C–H": 1.09, "C–N": 1.16, "C–F": 1.34, "C–C": 1.36}, "neighbours": {"C1 and C8": "3 C at 1.41 Å", "C2 and C5": "1 N at 1.35 to 1.36 Å and 2 C at 1.41 to 1.43 Å", "C3 and C7": "2 H at 1.09 to 1.10 Å (108 to 109° apart), 1 N at 1.45 to 1.46 Å and 1 C at 1.51 Å (N–C–C 109°)", "C4 and C10": "1 N at 1.16 Å and 1 C at 1.41 Å (N–C–C 178 to 179°)", "C6 and C9": "1 F at 1.34 Å and 2 C at 1.36 to 1.41 Å", "H1, H2, H4 and H6": "1 C at 1.09 to 1.10 Å", "H3 and H5": "1 N at 1.02 Å, facing 1 N at 2.00 to 2.04 Å (N–H···N 156 to 158°)", "N1 and N2": "1 H at 1.02 Å and 2 C at 1.35 to 1.46 Å (C–N–C 120 to 121°)", "N3 and N4": "1 C at 1.16 Å", "F1 and F2": "1 C at 1.34 Å"}, "lowest_mixture_of_other_formulas": [{"formula": "C", "share_of_atoms": 0.455}, {"formula": "NH4HF2", "space_group": "Pmna", "share_of_atoms": 0.242, "formation_energy_eV_per_atom": -1.183, "structure_is_from": "the Materials Project"}, {"formula": "NH4F", "space_group": "P-43m", "share_of_atoms": 0.182, "formation_energy_eV_per_atom": -0.962, "structure_is_from": "our own calculations"}, {"formula": "N2", "space_group": "P4_2/mnm", "share_of_atoms": 0.121, "formation_energy_eV_per_atom": -0.047, "structure_is_from": "the Materials Project"}], "energy_above_that_mixture_meV_per_atom": 348}, "measured": ["Measured at an unlisted temperature: a = 5.217 Å, b = 8.701 Å, c = 11.145 Å, α = 75.55°, β = 81.85° and γ = 76.43° (Qu et al., Acta Crystallographica E, 2013; COD 2237581). The relaxed volume is 8.2% smaller. In the measured cell, the relaxed fractional coordinates put every atom but H within 0.13 Å of its measured place, and every H within 0.30 Å. A measured place of H is often rough, above all where it was found with X-rays, which hardly see H and put it too near the atom that it is bonded to.", "Measured: volume 10.78 Å³/atom (293 K, diffraction)."], "notes_on_the_results": {"notes": ["DFT reaches this structure both by itself and after a learned potential has taken the relaxation's first steps. No distortion of lower symmetry was looked for, except any that an order of spins or orbitals brings, so the crystal may be unstable against one.", "Its volume ends 8% smaller than in the measured structure from which it began. The calculation leaves out thermal and zero-point expansion.", "The strongest bonds, judged by their lengths, form separate C₁₀H₆N₄F₂ groups, and the shortest contact between those is H–N at 2.00 Å. Between atoms other than H it is F–F at 2.91 Å.", "The NH₄F in the mixture lies 11 meV per atom below a measured form, which is in space group P6_3mc (COD 2107259).", "No moments survive from a start with parallel spins.", "The band gap is indirect, from the zone-boundary point k = (0.5, 0.5, 0.5) to Γ. The least direct gap lies at the zone-boundary point k = (0.5, 0.5, 0.5). Here k is in the reciprocal axes of the conventional cell.", "In our tests on crystals of molecules, so narrow a gap in r²SCAN+rVV10 was typically 25 to 40% narrower than HSE06's, which may itself be too narrow."]}, "run_times": {"relaxation_and_ground_state": ["The learned potential PET-MAD, first guess at the structure, which DFT may not use (44 atoms): 26 s on 4 vCPUs (AMD EPYC).", "r²SCAN+rVV10 single point, 2 runs (44 atoms, 24 k-points, spin-polarised): 14 to 17 s each on 16 vCPUs (AMD EPYC).", "r²SCAN+rVV10 relaxation, 4 runs (44 atoms): from 8 s (24 k-points, 2 steps) to 28 s (24 k-points, 14 steps) on 16 vCPUs, summing to 78 s.", "r²SCAN+rVV10 single point with band energies, 3 runs (44 atoms, 24 k-points): from 7 s (bands at 30 k-points) to 17 s (bands at 110 k-points) on 16 vCPUs (AMD EPYC), summing to 36 s.", "Together these used 40 vCPU-minutes."]}}